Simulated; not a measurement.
{"formula": "BiTaO4", "space_group": "Pnc2", "property": "second-order optical susceptibility", "method": {"name": "r²SCAN perturbation theory to third order, for the electrons at low frequency with the ions held", "program": "The DFT code, with our own scripts for the figures over directions", "known_error": "In our tests on 17 crystals with gaps over 1.5 eV in r²SCAN, a main entry was typically 15% from the one measured with infrared light and at worst 3 times it, in NaNO₂, and small entries were far rougher."}, "notes": ["The response has local fields but no excitons, and keeps r²SCAN's own gap, which is about 3.9 eV on its k-mesh, though a mesh can miss the band edges.", "d is half of χ⁽²⁾, in Voigt's notation with x, y and z along a, b and c. Symmetry, and Kleinman's at low frequency, gives the entries that aren't listed, and all change sign in the inverted crystal.", "A powder's d is Kurtz and Perry's root mean square over orientations, which ignores phase matching. The largest d is a size, without its sign.", "Where a cation has a lone pair, as Pb, Bi and Sn can, r²SCAN can greatly overstate the polar distortion, as it did in PbTiO₃ and Sn₂P₂S₆.", "The tests that give the known error had no compound of Bi.", "The values leave out spin–orbit coupling.", "The remaining notes are on the crystal's structure and ground state.", "With spin–orbit coupling a gap in r²SCAN is usually too narrow, so it needn't be nearer the real one than the gap without."], "caution": "The crystal's structure or ground state is in some doubt; see the notes after the results.", "values": {"powder_d_pm_per_V": 3.33, "largest_d_with_pump_and_harmonic_polarised_alike_pm_per_V": 5.44, "light_polarised_for_that_d": "at θ = 52° from z and φ = 0° from x", "d_pm_per_V": {"d31": -4.39, "d33": -1.73, "d32": -1.19}, "refractive_indices_for_light_polarised": {"along a": 2.464, "along b": 2.35, "along c": 2.202}, "miller_ratio_pm_per_V": 0.037}, "structure": {"cell": {"a": 5.431, "b": 5.301, "c": 5.718}, "sites": [["Bi", "2a", 0, 0, 0], ["Ta", "2b", 0.5, 0, 0.3983], ["O", "4c", 0.2023, 0.1644, 0.3031], ["O", "4c", 0.3573, 0.742, 0.1037]], "relaxed_in": "r²SCAN", "starting_structure": "a calculated one from the Alexandria database"}, "ground_state": {"method": "r²SCAN", "program": "dft", "energy_above_hull_meV_per_atom": 61, "magnetic_order": "none"}, "notes_on_the_results": {"notes": ["Miller's ratio is the powder's d over the cube of the mean linear susceptibility. The run bounds its own numerical error at 0.01 pm/V in an entry of d.", "The remaining notes are on the crystal's structure and ground state.", "The crystal lies 61 meV per atom above another structure of this formula, a measured one (COD 1532721) in space group Pnna.", "Without spin–orbit coupling, a wide gap in r²SCAN of an oxide of Bi is typically within about 10% of the measured edge of absorption."]}, "run_times": {"this_property": ["r²SCAN DFPT Raman tensors and χ⁽²⁾ with their ground state (12 atoms, 3×3×3 k-mesh, 4×4×4 k-mesh for the density and further k-points of its own for the field's response): 82 s on 16 vCPUs (Intel Xeon)."]}}